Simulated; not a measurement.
{"formula": "Ag5(PO4)Se", "space_group": "P4/nmm", "property": "surface energy and band edges", "of": {"face": "(0 0 1)", "termination": "Se, with 4 Ag at 1.48 Å beneath it as cut"}, "method": {"name": "r²SCAN on a slab, with HSE06 for the band edges that are marked so", "program": "dft", "known_error": "In our tests on ten faces, ionisation energies were on average 0.4 eV off in HSE06 and 0.8 in r²SCAN, and up to 1.1 and 1.7 too low (MgO), and seven faces' affinities 0.3 and 0.4 eV off on average, and up to 0.9 and 1.2; the surface energy is untested."}, "notes": ["The cut isn't flat, but goes round some atoms.", "The cut breaks 16.9 Ag–Se (3.06 Å) bonds per nm², besides 8.5 Ag–Ag (2.91 Å) contacts, for the two new faces together.", "The slab is bare and stoichiometric. A learned potential (PET-OMat) chose its cut and starting positions, from which r²SCAN relaxed it, with its middle held. A reconstruction may have been missed.", "The remaining notes are on the crystal's structure and ground state.", "r²SCAN puts Cu's and Ag's filled d levels too high, so such a compound's gap is typically 0.8 to 1.5 eV too narrow, and can close."], "structure": {"origin_choice": 2, "cell": {"a": 6.872, "c": 7.29}, "sites": [["Ag", "2c", 0.25, 0.25, 0.0308], ["Ag", "8j", 0.032, 0.032, 0.3053], ["P", "2a", 0.75, 0.25, 0], ["O", "8i", 0.25, 0.5656, 0.8775], ["Se", "2c", 0.25, 0.25, 0.5082]], "relaxed_in": "r²SCAN", "starting_structure": "a calculated one from the Materials Project", "slab": {"atoms": 66, "thickness_A": 21.9, "surface_cell": {"a": 6.87, "b": 6.87, "gamma": 90.0}}}, "values": {"surface_energy_J_per_m2": 0.35, "ionisation_energy_eV": 5.43, "electron_affinity_eV": 4.81, "ionisation_energy_hse06_eV": 5.89, "electron_affinity_hse06_eV": 4.54, "gap_at_face_eV": 0.62, "tensile_surface_stress_averaged_over_directions_N_per_m": -0.3, "outer_atoms_move_out_from_slab_middle_A": {"Se": -0.01}}, "ground_state": {"method": "r²SCAN", "program": "dft", "energy_above_hull_meV_per_atom": 0, "magnetic_order": "none"}, "run_times": {"this_property": ["The learned potential PET-OMat, first guess at the structure, which DFT may not use (22 atoms): 12 s on 4 vCPUs (AMD EPYC).", "The learned potential PET-OMat, screening and relaxations of candidate slabs, 3 runs (at most 128 atoms): from 1.7 min (1 face) to 19 min (13 faces) on 16 vCPUs, summing to 24 min.", "r²SCAN relaxation in a fixed cell, 6 runs (cell with vacuum): from 20 s (44 atoms, 16 k-points, 4 steps) to 79 s (66 atoms, 12 k-points, 5 steps) on 16 vCPUs (AMD EPYC), summing to 5.3 min.", "r²SCAN single point, 8 runs (cell with vacuum): from 10 s (44 atoms, 9 k-points) to 55 s (88 atoms, 15 k-points) on 16 vCPUs (AMD EPYC), summing to 4.2 min.", "r²SCAN single point, 4 runs: from 20 s (22 atoms, 100 k-points) to 36 s (22 atoms, 105 k-points) on 4 vCPUs (AMD EPYC), summing to 1.7 min.", "r²SCAN single point with band energies, 3 runs (cell with vacuum): from 36 s (66 atoms, 25 k-points, bands at 10 k-points) to 94 s (88 atoms, 15 k-points, bands at 14 k-points) on 16 vCPUs (AMD EPYC), summing to 3.2 min.", "r²SCAN single point with band energies (22 atoms, 54 k-points, bands at 1 k-point): 19 s on 4 vCPUs (AMD EPYC).", "HSE06 single point with band energies (22 atoms, 54 k-points, bands at 1 k-point): 59 s on 16 vCPUs (AMD EPYC).", "HSE06 single point, 3 runs (cell with vacuum): from 97 s (44 atoms, 9 k-points) to 4.8 min (66 atoms, 6 k-points) on 16 vCPUs (AMD EPYC), summing to 8.0 min.", "Together these used 12 vCPU-hours.", "These runs were for 3 cuts of its faces together."]}}